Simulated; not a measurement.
{"formula": "KGdBeSe3", "space_group": "Cmcm", "property": "band gap", "method": {"name": "HSE06, without phonons or spin–orbit coupling", "program": "dft", "known_error": "In our tests on 150 semiconductors to which it gave 1 to 4 eV, HSE06 missed the measured gap by 0.3 eV on average, and was up to about 1 eV too narrow in ionic ones."}, "notes": ["Whether the gap is direct is judged in the zone of the magnetic cell, which is twice as large as the crystal's primitive cell and folds its bands.", "HSE06 with spin–orbit coupling isn't set up here for magnets.", "The remaining notes are on the crystal's structure and ground state.", "r²SCAN+rVV10 can choose the wrong magnetic order, or give one to a crystal that really has none."], "values": {"band_gap_eV": 2.89, "gap_type": "indirect", "least_direct_gap_eV": 3.03, "band_gap_with_spin_orbit_eV": null}, "structure": {"cell": {"a": 4.033, "b": 14.273, "c": 10.896}, "sites": [["K", "4c", 0, 0.2587, 0.25], ["Gd", "4a", 0, 0, 0], ["Be", "4c", 0, 0.542, 0.25], ["Se", "4c", 0, 0.9426, 0.25], ["Se", "8f", 0, 0.3723, 0.5799]], "relaxed_in": "r²SCAN+rVV10", "starting_structure": "a calculated one from the Open Quantum Materials Database"}, "ground_state": {"method": "r²SCAN+rVV10", "program": "dft", "energy_above_hull_meV_per_atom": 62, "band_gap_eV": 2.46, "magnetic_order": "antiferromagnetic"}, "run_times": {"this_property": ["HSE06 single point with band energies (24 atoms, 12 k-points, bands at 6 k-points, spin-polarised): 53 s on 32 vCPUs (Intel Xeon).", "PBEsol+U single point (24 atoms, 4 k-points, spin-polarised): 10 s on 4 vCPUs (AMD EPYC).", "HSE06 single point (24 atoms, 12 k-points, spin-polarised): 33 s on 32 vCPUs (Intel Xeon).", "Together these used 47 vCPU-minutes."]}}